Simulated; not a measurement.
{"formula": "La6Ge2PN", "space_group": "P2_1/c", "property": "Bader charges", "method": {"name": "r²SCAN+rVV10, with Bader's analysis of the density", "program": "our DFT code", "known_error": "In our tests on over 100 crystals, our DFT code's and VASP's mean charges of an element differed by 0.01 e in the median, and by about 0.3 e at most, in perchlorates, where our DFT code's match a calculation with all the electrons."}, "notes": ["A Bader charge is not an oxidation state: in a salt it's usually smaller, and in an alloy it also counts how the atoms share the space.", "Our own script averages the atoms' charges, and gives any maximum of the density on a bond between two like atoms of a non-metal or metalloid to those atoms.", "Electrons between the atoms, as in an electride, count as an atom's unless the density has a maximum there.", "The remaining notes are on the crystal's structure and ground state.", "r²SCAN+rVV10 can give a metal moments that are too large, or that the real one lacks, and can choose the wrong order."], "caution": "The crystal's structure or ground state is in some doubt; see the notes after the results.", "values": {"mean_charges_e": {"La": 1.25, "Ge": -1.92, "P": -1.81, "N": -1.83}, "mean_basin_volumes_Å3": {"La": 26.8, "Ge": 36.4, "P": 30.1, "N": 16.4}}, "structure": {"cell": {"a": 6.788, "b": 7.912, "c": 12.511, "beta": 123.48}, "sites": [["La", "4e", 0.1225, 0.1682, 0.443], ["La", "4e", 0.285, 0.7024, 0.4395], ["La", "4e", 0.3938, 0.0341, 0.266], ["Ge", "4e", 0.1921, 0.1082, 0.7548], ["P", "2a", 0, 0, 0], ["N", "2d", 0.5, 0, 0.5]], "relaxed_in": "r²SCAN+rVV10", "starting_structure": "a calculated one from the Alexandria database"}, "ground_state": {"method": "r²SCAN+rVV10", "program": "our DFT code", "energy_above_hull_meV_per_atom": 42, "magnetic_order": "ferromagnetic", "kind_of_order_is_decided_in_this_method": false}, "notes_on_the_results": {"notes": ["The remaining notes are on the crystal's structure and ground state.", "The magnetic order is undecided, since the lowest states are too close to rank with confidence."]}, "run_times": {"this_property": ["Our DFT code, r²SCAN+rVV10 single point with Bader charges (20 atoms, 180 k-points, spin-polarised): 3.3 min on 16 vCPUs (Intel Xeon)."]}}